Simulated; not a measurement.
{"formula": "In(SeO3)(OH)", "space_group": "P-1", "property": "point defect", "of": {"defect": "Zr on In's site", "site": ["In", "2i", 0.308, 0.6853, 0.4862]}, "method": {"name": "HSE06 supercell at one k-point, with the atoms held where r²SCAN left them after a search in PBEsol, and corrected for its size", "program": "VASP 6.6.1, with our DFT code for the band gap and the permittivities, and pydefect 0.10.1 for the correction"}, "notes": ["Each charge's spin was chosen at a k-point that splits degenerate levels, and in PBEsol unless another came close there, so a higher one may be the true one. Only the nearest neighbours are listed, so longer bonds may be left out.", "The remaining notes are on the crystal's structure and ground state.", "The gap in r²SCAN is typically 20 to 30% too narrow, by our tests."], "caution": "Some of these results are doubtful; see the notes after them.", "structure": {"cell": {"a": 5.686, "b": 8.051, "c": 8.171, "alpha": 87.96, "beta": 79.69, "gamma": 83.1}, "sites": [["In", "2i", 0.1075, 0.0211, 0.1857], ["In", "2i", 0.308, 0.6853, 0.4862], ["H", "2i", 0.1564, 0.2393, 0.3918], ["H", "2i", 0.4873, 0.0792, 0.6972], ["Se", "2i", 0.102, 0.3596, 0.765], ["Se", "2i", 0.4285, 0.7297, 0.8817], ["O", "2i", 0.0082, 0.2146, 0.3598], ["O", "2i", 0.1432, 0.1565, 0.7074], ["O", "2i", 0.151, 0.5647, 0.3056], ["O", "2i", 0.1677, 0.8656, 0.959], ["O", "2i", 0.3269, 0.4367, 0.615], ["O", "2i", 0.3549, 0.8826, 0.3148], ["O", "2i", 0.36, 0.1806, 0.0469], ["O", "2i", 0.4737, 0.7852, 0.678]], "relaxed_in": "r²SCAN", "starting_structure": "a calculated one from the Materials Project"}, "values": {"host_band_gap_eV": 5.17, "stable_charges": [1, -1], "transition_levels": [{"charges": "+1/-1", "above_valence_band_eV": 4.09, "below_conduction_band_eV": 1.07}]}, "ground_state": {"method": "r²SCAN", "program": "our DFT code", "energy_above_hull_meV_per_atom": 0, "magnetic_order": "none"}, "notes_on_the_results": {"notes": ["Charges from +1 to −1 were calculated, in a supercell of 84 atoms whose images lie 10.4 Å apart. There, at one mean-value k-point, away from Γ, VASP relaxed 13 defect structures with PBEsol, and then, with r²SCAN, the best at each charge that the defect held. A relaxation stops, often at its first step in the second functional, once it is predicted to gain under 4 meV more in the first or 8 meV in the second, and that gain is counted. One that runs out of steps may have up to 50 meV left. The size correction (after Kumagai and Oba) uses a static permittivity of 6.8 to 9.3 by axis. Of two sites it is on the one that is lowest at a charge of +1, by 0.12 eV in PBEsol. Its other charges were started only there, and on another site its levels may differ.", "VASP then ran HSE06 on three of the defect's structures and on the perfect cell, with the atoms held. Those are the states that were stable in r²SCAN or might become so, with any other spin that lay lowest in PBEsol but that neither of the two could hold, and the hybrid hasn't tested any other charge. The valence-band top is the perfect cell's highest level, moved by r²SCAN's step from its k-point to the true top, and the gap of 5.2 eV is HSE06's by our DFT code.", "As the Fermi level rises through the gap, the defect's charge goes from +1 to −1. (+1/−1) lies 4.09 eV above the valence-band top and 1.07 eV below the conduction-band bottom. It takes more than one electron at once (negative U), and there the charge 0 lies 0.23 eV higher.", "Counting from the valence-band top, the study from r²SCAN's energies, in the same gap, has (+1/−1) at 4.03 eV.", "At a charge of +1, it has 6 O at 2.06 to 2.19 Å, where In had 6 O at 2.09 to 2.23 Å. At a charge of −1, it has 6 O at 2.02 to 2.23 Å, where In had 6 O at 2.09 to 2.23 Å, and lies 0.3 Å off the site, and one O atom has moved 1.6 Å towards the defect's site.", "At a charge of −1 at least one starting structure didn't settle, or rearranged the whole cell, and is left out. Where Zr has a partly filled d or f shell, its levels are less sure, since its structures and spins come from semilocal functionals, and a hybrid too can misplace such a shell.", "HSE06 often makes so wide a gap too narrow, by a few tenths of an eV or, in the widest, by over 2 eV, so levels may lie further from one edge or both than is given, and one just inside the true gap may be missed.", "The remaining notes are on the crystal's structure and ground state.", "Learned potentials relaxed some other structures of this formula and put them higher, and DFT didn't calculate them, so one may still be lower."], "on_the_method": {"known_error": "Twenty donors' levels were 0.13 eV from measured ones on average, but the eight deeper than 0.1 eV were 0.3 off and the worst 1.2."}}, "run_times": {"this_property": ["Our DFT code, r²SCAN single point (28 atoms, 32 k-points): 9 s on 16 vCPUs (AMD EPYC).", "Our DFT code, HSE06 single point (28 atoms, 18 k-points): 1.7 min on 16 vCPUs (AMD EPYC).", "Our DFT code, r²SCAN single point with band energies (28 atoms, 60 k-points, bands at 4 k-points): 10 s on 16 vCPUs (AMD EPYC).", "Our DFT code, r²SCAN DFPT Γ-point phonons, permittivity and Born charges with their ground state (28 atoms, 32 k-points, further k-points of its own for the field's response): 90 s on 16 vCPUs (AMD EPYC).", "pydefect, finite-size charge corrections, 14 runs: 2 to 3 s each on 4 vCPUs (AMD EPYC), summing to 35 s.", "Its runs, timed or not, include those on the perfect crystal, and the semilocal search for the defect's structures."]}}